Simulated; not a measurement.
{"formula": "HgZn3Te4", "space_group": "Pmn2_1", "property": "point defect", "of": {"defect": "Li on Hg's site"}, "method": {"name": "HSE06 supercell at one k-point, with the atoms held where r²SCAN+rVV10 left them after a search in PBEsol, and corrected for its size", "program": "VASP 6.6.1, with our DFT code for the band gap and the permittivities, and pydefect 0.10.1 for the correction", "known_error": "Only two deep acceptors' levels were checked, which were 0.06 and 0.13 eV deeper than measured."}, "notes": ["Charges from +1 to −1 were calculated, in a supercell of 48 atoms whose images lie 10.4 Å apart. There, at one mean-value k-point, away from Γ, VASP relaxed eight defect structures with PBEsol, and then, with r²SCAN+rVV10, the best at each charge that the defect held. A relaxation stops, often at its first step in the second functional, once it is predicted to gain under 4 meV more in the first or 8 meV in the second, and that gain is counted. One that runs out of steps may have up to 50 meV left. The size correction (after Kumagai and Oba) uses a static permittivity of 11.6 to 12.3 by axis.", "Only the nearest neighbours are listed, so longer bonds may be left out.", "A shallow level's depth isn't the hybrid's own, since the model takes its mass and permittivity from the study in r²SCAN.", "The remaining notes are on the crystal's structure and ground state.", "Without spin–orbit coupling, a narrow gap in r²SCAN+rVV10 of a compound of Sb, Te, Hg or Tl can be too wide as well as too narrow.", "With spin–orbit coupling a gap in r²SCAN+rVV10 is usually too narrow, so it needn't be nearer the real one than the gap without."], "caution": "Some of these results are doubtful; see the notes after them.", "structure": {"cell": {"a": 8.719, "b": 7.549, "c": 7.193}, "sites": [["Hg", "2a", 0, 0.1658, 0], ["Zn", "2a", 0, 0.8273, 0.4953], ["Zn", "4b", 0.2496, 0.335, 0.4935], ["Te", "2a", 0, 0.1617, 0.3906], ["Te", "2a", 0, 0.8155, 0.8617], ["Te", "4b", 0.2388, 0.6594, 0.3604]], "relaxed_in": "r²SCAN+rVV10", "starting_structure": "a calculated one from the Alexandria database"}, "values": {"host_band_gap_eV": 1.64, "stable_charges": [0, -1], "transition_levels": [{"charges": "0/-1", "above_valence_band_eV": 0.05, "below_conduction_band_eV": 1.59, "kind": "shallow acceptor"}]}, "ground_state": {"method": "r²SCAN+rVV10", "program": "our DFT code", "energy_above_hull_meV_per_atom": 9, "magnetic_order": "none"}, "notes_on_the_results": {"notes": ["VASP then ran HSE06 on two of the defect's structures and on the perfect cell, with the atoms held. Those are the states that were stable in r²SCAN or might become so, and the hybrid hasn't tested any other charge. The valence-band top is the perfect cell's highest level, moved by r²SCAN's step from its k-point to the true top, and the gap of 1.6 eV is HSE06's by our DFT code. These values leave out spin–orbit coupling, which narrows the ground state's gap by 0.25 eV.", "As the Fermi level rises through the gap, the defect's charge goes from 0 to −1. (0/−1) is shallow: no deeper state of its hole was found, and a hydrogen-like model with a calculated band mass of 0.51 free-electron masses binds it by roughly 0.049 eV. No positive state was found to be stable in the gap.", "Counting from the valence-band top, the study from r²SCAN+rVV10's energies, in the same gap, has (0/−1) shallow, about 0.049 eV from the valence-band top by a hydrogen-like model.", "At a charge of −1, it has 4 Te at 2.72 Å, where Hg had 4 Te at 2.82 Å.", "In HSE06 some of the charge is in a band at a charge of 0, so that state is left out.", "These further numbers aren't settled. A state at a charge of 0 isn't counted, since some of the charge is in a band. If it is counted, then by HSE06's own states, at 0 and −1, (0/−1) lies 0.02 eV inside the valence band. The energy of so spread a hole depends on the cell. At its one k-point, the perfect crystal's highest filled level lies 0.25 eV below the valence-band top, and the hole gains up to 0.09 eV by exchange with itself."]}, "run_times": {"this_property": ["Our DFT code, r²SCAN single point, 2 runs (16 atoms): 12 s (24 k-points) and 52 s (96 k-points) on 4 vCPUs.", "Our DFT code, r²SCAN single point with band energies (16 atoms, 24 k-points, bands at 54 k-points): 18 s on 16 vCPUs (AMD EPYC).", "Our DFT code, r²SCAN single point with band energies, 2 runs (16 atoms): 21 s (54 k-points, bands at 4 k-points) and 34 s (24 k-points, bands at 9 k-points) on 4 vCPUs.", "Our DFT code, HSE06 single point with band energies (16 atoms, 36 k-points, bands at 2 k-points): 2.8 min on 32 vCPUs (AMD EPYC).", "Our DFT code, r²SCAN DFPT Γ-point phonons, permittivity and Born charges with their ground state (16 atoms, 48 k-points, 180-point k-mesh for the density and further k-points of its own for the field's response): 13 min on 16 vCPUs (Intel Xeon).", "pydefect, finite-size charge corrections, 8 runs: 2 to 3 s each on 4 vCPUs (AMD EPYC), summing to 23 s.", "Its runs, timed or not, include those on the perfect crystal, and the semilocal search for the defect's structures."]}}